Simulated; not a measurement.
{"molecule": "Pt(CO)2(PF3)", "what": "The cross section and rate for the ionisation of dicarbonyl(trifluorophosphine)platinum by electrons, with its polarisability, in the gas", "formula": "C2F3O2PPt", "ligands": {"CO": "carbonyl", "PF3": "trifluorophosphine"}, "about": "Each species is calculated as one molecule in vacuum, in its lowest form found. Molecules are chosen to fill series, and some have never been made.", "series": ["The ions of M(CO)2(PF3), in the gas", "The ions of Pt(CO)2L (L neutral), in the gas", "The ions of Pt(CO)₃₋ₙ(PF3)ₙ, in the gas"], "method": {"structure": "The lowest form found of the neutral, a singlet, from starts that the learned potential OrbMol-v2 proposed. It was relaxed in ωB97X-D3(BJ), in PySCF.", "cross_section": "The binary-encounter-Bethe (BEB) model of Kim and Rudd (Phys. Rev. A 50, 3954), a formula with no fitted constant, on the binding and kinetic energies of Hartree–Fock orbitals from PySCF 2.15.1. Those are in def2-TZVP. The level with the largest share (99%) of the orbital that ωB97X-D3(BJ)'s ion lacks is moved to ωB97M-V's vertical ionisation energy, as is any that lies above that, and the others keep Hartree–Fock's energies, which are often too deep. The rates depend strongly on those levels, so they're rougher than the peak. It's the total over all the ions that a collision gives, but leaves out excitation followed by autoionisation. Orbitals of like energies are listed together. Atoms beyond Ne have that basis uncontracted, and SBKJC core potentials, after Huo and Kim (Chem. Phys. Lett. 319, 576). Ionisation from those cores is left out.", "on_G₀W₀'s_levels": "The same sum, on ωB97X-D3(BJ)'s orbitals in that basis, with their binding energies from PySCF's G₀W₀ (density-fitted, by analytic continuation), and with no level moved. Each estimates a band of the photoelectron spectrum, without spin–orbit coupling, though beyond about 20 eV a real band often breaks up into satellites. Levels that DFT puts deeper than 40 eV only keep DFT's energies, and are marked so. A level's make-up is Löwdin's, in the free atoms' orbitals.", "dipole_and_polarisability": "ωB97M-V without its VV10 term, in PySCF, with all electrons in x2c-TZVPPall and diffuse functions. The polarisability is the electronic part alone, from the dipole in small static fields."}, "checks_against_measurements": ["On 1 measured peak cross section of a transition metal's compound, BEB on Hartree–Fock's levels is off by 0.30 Å² (2.0%), but that is too few to judge. BEB on G₀W₀'s levels is off by 9.7%.", "The rates, and the cross sections away from the peak, aren't checked.", "On 23 measured first photoelectron bands of transition metals' compounds (mostly closed shells), G₀W₀ is off by a mean of 0.25 eV (2.6%) and at most 0.7 eV, which passes the limit of 5% that was set beforehand. Their deeper levels aren't checked.", "On 16 measured polarisabilities (of hydrides, halides, three metallocenes and OsO4), ωB97M-V is off by a mean of 0.31 Å³ (3.6%), which passes the limit of 6% that was set beforehand, as do its trends. It had no case like this one, so this counts as unchecked."], "vertical_ionisation_energy_eV": {"ωB97M-V": 9.27, "PBE0-D3(BJ)": 9.31, "r²SCAN-D4": 9.28, "B2GP-PLYP-D3(BJ)": 9.45}, "Hartree–Fock_orbitals_[binding_eV,kinetic_eV,electrons]": [[9.8, 50.2, 2, "moved to the ionisation energy"], [10.7, 51.4, 2], [11.3, 54.7, 2], [12.3, 60.7, 4], [16.1, 53.3, 2], [17.9, 52.7, 8], [18.4, 90.8, 2], [18.5, 54.1, 2], [18.9, 87.4, 4], [19.5, 52.8, 2], [20.1, 81.6, 4], [21.4, 66.7, 2], [22.1, 73.2, 6], [22.7, 63.2, 2], [25.5, 62.1, 2], [41.5, 78.0, 4], [44.9, 104.7, 4], [46.4, 92.6, 2], [71.3, 63.6, 6], [121.3, 48.9, 2], [310.3, 436.2, 4], [562.5, 794.4, 4], [717.1, 1013.4, 6]], "BEB_cross_section_Å²": {"10 eV": 0.0852, "12 eV": 0.493, "15 eV": 1.58, "20 eV": 3.56, "30 eV": 8.2, "50 eV": 13.0, "70 eV": 14.7, "100 eV": 15.3, "200 eV": 13.4, "500 eV": 8.54, "1000 eV": 5.36}, "its_peak": {"eV": 98, "Å²": 15.3}, "BEB_rate_coefficient_for_Maxwellian_electrons_m³_per_s": {"kT = 2 eV": {"value": 2.7e-16, "with_the_methods'_highest_and_lowest_ionisation_energies": [2.6e-16, 2.7e-16]}, "kT = 3 eV": {"value": 2.2e-15, "with_the_methods'_highest_and_lowest_ionisation_energies": [2.1e-15, 2.2e-15]}, "kT = 5 eV": {"value": 1.4e-14, "with_the_methods'_highest_and_lowest_ionisation_energies": [1.4e-14, 1.4e-14]}, "kT = 10 eV": {"value": 8.3e-14, "with_the_methods'_highest_and_lowest_ionisation_energies": [8.2e-14, 8.3e-14]}}, "on_G₀W₀'s_levels": {"G₀W₀_levels_[binding_eV,kinetic_eV,electrons,make-up]": [[9.1, 52.9, 2, "39% Pt 5d"], [9.8, 53.8, 4, "65% Pt 5d"], [10.7, 60.8, 4, "89% Pt 5d"], [14.4, 61.4, 2, "37% F 2p, 31% Pt 5d"], [15.9, 93.0, 2, "100% F 2p"], [16.3, 54.1, 10, "56% O 2p, 28% C 2p"], [16.4, 88.7, 4, "96% F 2p"], [17.1, 58.4, 2, "39% O 2p"], [17.5, 81.4, 4, "96% F 2p"], [18.8, 61.0, 2, "63% F 2p"], [19.4, 68.3, 2, "47% O 2p, 23% C 2s"], [19.5, 75.7, 4, "82% F 2p"], [19.6, 58.8, 2, "28% O 2p, 28% C 2s"], [22.7, 61.2, 2, "54% F 2p, 25% P 3s"], [35.4, 79.2, 4, "57% O 2s"], [38.4, 105.4, 4, "88% F 2s"], [39.9, 90.1, 2, "75% F 2s"], [63.9, 64.3, 6, "99% Pt 5p", "DFT's"], [109.7, 50.2, 2, "96% Pt 5s", "DFT's"], [283.7, 435.4, 4, "99% C 1s", "DFT's"], [525.8, 793.7, 4, "100% O 1s", "DFT's"], [675.2, 1012.8, 6, "100% F 1s", "DFT's"]], "BEB_cross_section_Å²": {"10 eV": 0.146, "12 eV": 0.998, "15 eV": 2.37, "20 eV": 5.32, "30 eV": 10.9, "50 eV": 16.1, "70 eV": 17.9, "100 eV": 18.3, "200 eV": 15.7, "500 eV": 9.9, "1000 eV": 6.18}, "its_peak": {"eV": 92, "Å²": 18.3}, "BEB_rate_coefficient_for_Maxwellian_electrons_m³_per_s": {"kT = 2 eV": 4.6e-16, "kT = 3 eV": 3.4e-15, "kT = 5 eV": 2.1e-14, "kT = 10 eV": 1.1e-13}, "agreement": "Its first level, at 9.11 eV, is 2% below ωB97M-V's vertical ionisation energy without its spin–orbit shift. Its peak is 20% above that on Hartree–Fock's levels, and its rate at kT = 3 eV is 57% above theirs."}, "in_ωB97M-V": {"dipole_moment_D": 0.59, "mean_polarisability_Å³": 13.4}, "atoms_in_ωB97X-D3(BJ)_Å": "Pt 0.000 0.000 0.000; C -1.029 -0.013 -1.657; O -1.607 -0.047 -2.632; C -0.282 1.250 1.471; O -0.417 1.963 2.342; F 2.126 -1.933 1.626; P 1.600 -1.509 0.214; F 2.974 -1.180 -0.450; F 1.399 -2.952 -0.352", "run_times": ["ωB97X-D3(BJ) relaxations of a neutral species, with its vibrations, and its single points in four functionals and with spin–orbit coupling, and its ions at that structure, its Hartree–Fock orbitals and its dipole in small fields, in PySCF (9 atoms): 1,406 s on 8 vCPUs (AMD EPYC).", "ωB97X-D3(BJ) single points of a neutral and its cation, with the neutral's Hartree–Fock orbitals and G0W0 levels, in PySCF (9 atoms): 145 s on 8 vCPUs (Intel Xeon)."]}